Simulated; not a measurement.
{"formula": "NdZn", "space_group": "Pm-3m", "property": "optical response and colour of a metal", "method": {"name": "r²SCAN", "program": "our DFT code", "known_error": "In our tests on 21 metals, its reflectance near 633 nm missed the measured one by 4 percentage points in the median, but by 19 to 28 in copper, TiN and AuAl₂, and in an earlier test by 38 in VN."}, "notes": ["The spectrum is that of independent particles, without local fields or spin–orbit coupling. The free electrons' damping isn't calculated, but taken as 0.1 eV. The transitions between bands are smeared by 0.1 eV, and their lifetimes, which would smooth peaks and dips, are left out.", "A reflectance is a flat surface's at normal incidence, and the colour is that of its mirror reflection in daylight. They and ε are means over polarisations. The film is free-standing and has that mean ε, and the sunlight is AM1.5G. The sphere is far smaller than the wavelength, and a value for a range is a mean over photon energy.", "The 4f electrons of Nd are held in the core, so every transition from or to them is missing.", "The lowest plasmon is taken as the first energy at which ε₁ rises through zero with an ε₂ under 2, or under 5 if that zero is sharp. The strongest peak of energy loss can lie far higher. Over 8 eV ε₁ often grazes zero, so the plasmon can be many eV wide, and another zero could have counted. Its energy hasn't been tested against measurement.", "The remaining notes are on the crystal's structure and ground state.", "Nd is calculated as trivalent, with its 4f electrons held in the core, so their moment and levels are left out. Its PAW file is pslibrary's, regenerated with an added f projector that was set by agreement with VASP."], "values": {"unscreened_plasma_energy_of_free_electrons_eV": 4.28, "lowest_plasmon_eV": 12.18, "interband_onset_eV": null, "reflectance_percent": {"450 nm": 54, "550 nm": 54, "633 nm": 56, "650 nm": 57}, "permittivity_at_633_nm": {"ε1": -2.3, "ε2": 20}, "interband_ε2": {"0.5 eV": 28, "0.75 eV": 23, "1 eV": 22, "1.25 eV": 29, "1.5 eV": 29, "2 eV": 19, "3 eV": 13, "5 eV": 4.5}, "plasmonic_quality_−ε1/ε2_at_633_nm": 0.11, "colour_CIELAB": {"L*": 79, "a*": 0, "b*": 0, "C*": 0}, "sunlight_absorbed_by_an_opaque_piece_percent": 42, "daylight_through_a_10_nm_film_percent": 23, "absorption_of_a_small_sphere_in_water_um2_per_um3": {"400 to 700 nm": 16, "700 to 1350 nm": 5.0}, "mean_interband_ε2_from_800_to_2500_nm": 26}, "structure": {"cell": {"a": 3.669}, "sites": [["Nd", "1a", 0, 0, 0], ["Zn", "1b", 0.5, 0.5, 0.5]], "relaxed_in": "r²SCAN", "starting_structure": "a measured one from the Crystallography Open Database"}, "ground_state": {"method": "r²SCAN", "program": "our DFT code", "energy_above_hull_meV_per_atom": 0, "magnetic_order_without_4f_moments": "none"}, "notes_on_the_results": {"notes": ["The mean ε₁ first rises through zero at 0.91 eV, but with an ε₂ of 25 that is too damped to count as a plasmon. The lowest zero that is sharp, or has little loss, is the plasmon at 12.18 eV.", "Up to 8 eV, the mean ε₂ of the transitions between bands has a local peak of 32 at 1.4 eV. It is already over 1 at 0.3 eV, the lowest energy that is looked at, so no onset is given. A clear window, in which it stays under 1 just above the plasmon, is looked for only where the plasmon lies under 5 eV.", "The absorption of a small sphere of it in water has no strong, clear peak between 0.5 and 5 eV, but rises to 119 μm² per μm³ by 5 eV. The sphere's plasmon needs ε₁ near −3.5 and a small ε₂."]}, "run_times": {"this_property": ["Our DFT code, r²SCAN single point with independent-particle optics (2 atoms, 1,372 k-points, 20 empty bands): 11 s on 4 vCPUs (AMD EPYC)."]}}